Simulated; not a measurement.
{"formula": "MgZn2S3", "space_group": "Cmc2_1", "property": "Seebeck coefficient against doping and temperature", "of": {"carriers": "electrons"}, "method": {"name": "Boltzmann equation at a constant relaxation time, on r²SCAN's bands with spin–orbit coupling", "program": "The DFT code and BoltzTraP2 26.3.1", "known_error": "In our only tests with gaps over 1 eV in r²SCAN, on three oxides and TiCoSb, whose gaps reach 2.2 eV, it fell short of all 14 measured coefficients, typically by a third."}, "notes": ["BoltzTraP2 interpolated the bands from 106 k-points that symmetry leaves distinct, and misses further points near the edges by about 1 meV.", "Each mass is that of one parabolic band with as many electrons and the same conductivity or Seebeck coefficient.", "The values without an axis are for grains of all orientations side by side.", "While one sign of carrier conducts, the coefficient depends on how the relaxation time changes with energy, and not on its length. The second set of values has scattering in proportion to the density of states, which in doped crystals missed measurements by more, nearly always falling short, and sometimes had the wrong sign.", "The highest power factor is sought among the dopings of 10¹⁷ to 10²¹ per cm³ that give the coefficient the carriers' own sign, and leave the Fermi level within 0.5 eV of the gap.", "Doping only moves the Fermi level in the static crystal's bands, which is crude at 10²¹ per cm³. Phonon drag and polarons are left out, and whether the crystal can be so doped or so heated isn't calculated.", "The remaining notes are on the crystal's structure and ground state.", "The gap in r²SCAN is typically 20 to 30% too narrow, by our tests."], "caution": "Some of these results are doubtful; see the notes after them.", "values": {"net_doping_per_cm3": [1e+18, 1e+19, 1e+20, 1e+21], "seebeck_coefficient_microvolt_per_K": {"300 K": [-307, -131, -35, null], "600 K": [-397, -208, -68, null], "900 K": [-452, -258, -99, null]}, "seebeck_coefficient_with_scattering_by_density_of_states_microvolt_per_K": {"300 K": [-258, -94, -17, null], "600 K": [-346, -160, -35, null], "900 K": [-397, -206, -55, null]}, "seebeck_coefficient_by_axis_microvolt_per_K": {"a": {"300 K": [-307, -131, -34, null], "600 K": [-397, -208, -68, null], "900 K": [-452, -258, -98, null]}, "b": {"300 K": [-307, -131, -35, null], "600 K": [-397, -208, -68, null], "900 K": [-452, -258, -99, null]}, "c": {"300 K": [-307, -131, -35, null], "600 K": [-398, -208, -68, null], "900 K": [-452, -259, -100, null]}}, "conductivity_over_relaxation_time_1e18_per_ohm_m_s": {"300 K": [0.12, 1.1, 9.8, null], "600 K": [0.11, 1.1, 9.7, null], "900 K": [0.11, 1.1, 9.4, null]}, "conductivity_over_relaxation_time_by_axis_1e18_per_ohm_m_s": {"a": {"300 K": [0.11, 1.1, 9.3, null], "600 K": [0.11, 1.0, 9.2, null], "900 K": [0.1, 1.0, 8.9, null]}, "b": {"300 K": [0.11, 1.1, 9.5, null], "600 K": [0.11, 1.1, 9.3, null], "900 K": [0.1, 1.0, 9.1, null]}, "c": {"300 K": [0.13, 1.2, 11, null], "600 K": [0.12, 1.2, 10, null], "900 K": [0.12, 1.1, 10, null]}}, "fermi_level_above_the_conduction_band_bottom_eV": {"300 K": [-0.02, 0.06, 0.3, null], "600 K": [-0.11, 0.03, 0.29, null], "900 K": [-0.21, -0.02, 0.28, null]}, "conductivity_mass_in_electron_masses": {"300 K": [0.24, 0.25, 0.29, null], "600 K": [0.25, 0.26, 0.29, null], "900 K": [0.26, 0.27, 0.3, null]}, "seebeck_mass_in_electron_masses": {"300 K": [0.23, 0.23, 0.25, null], "600 K": [0.24, 0.24, 0.25, null], "900 K": [0.24, 0.24, 0.26, null]}, "highest_power_factor_over_relaxation_time_1e10_W_per_m_K2_s": {"300 K": 2.0, "600 K": 5.4, "900 K": 9.7}, "doping_at_that_power_factor_per_cm3": {"300 K": 1e+19, "600 K": 3e+19, "900 K": 5e+19}, "seebeck_coefficient_at_that_power_factor_microvolt_per_K": {"300 K": -131, "600 K": -134, "900 K": -137}, "gap_of_these_bands_eV": 3.23}, "structure": {"cell": {"a": 11.644, "b": 6.723, "c": 6.317}, "sites": [["Mg", "4a", 0, 0.1704, 0], ["Zn", "8b", 0.1686, 0.3349, 0.4986], ["S", "4a", 0, 0.1779, 0.6125], ["S", "8b", 0.1726, 0.3394, 0.1278]], "relaxed_in": "r²SCAN", "starting_structure": "a calculated one from the Alexandria database"}, "ground_state": {"method": "r²SCAN", "program": "dft", "energy_above_hull_meV_per_atom": 17, "magnetic_order": "none"}, "notes_on_the_results": {"notes": ["The bands have a gap of 3.23 eV, against a gap of 3.25 eV without spin–orbit coupling.", "Within 0.3 eV of their bottom, the conduction bands have minima at Γ (one valley).", "A null Seebeck coefficient at one doping is where the Fermi level would lie over 0.5 eV beyond the gap, which wasn't calculated."]}, "run_times": {"this_property": ["r²SCAN+SOC single point with band energies, 3 runs (12 atoms, 36 k-points): from 14 s (bands at 36 k-points) to 20 s (bands at 59 k-points) on 16 vCPUs (AMD EPYC), summing to 49 s.", "BoltzTraP2, band interpolation and Boltzmann transport (12 atoms, 20 bands, 106 irreducible k-points): 6 s on 4 vCPUs (AMD EPYC).", "BoltzTraP2, band interpolation and search for valleys (12 atoms, 20 bands, 106 irreducible k-points): 3 s on 4 vCPUs (AMD EPYC).", "Together these used 14 vCPU-minutes."]}}